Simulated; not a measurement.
{"formula": "Rb4HI3", "space_group": "P2/c", "property": "orbital make-up of the electronic states", "method": {"name": "r²SCAN+rVV10, with Löwdin's projections of the states", "program": "our DFT code", "known_error": "In our tests on 61 crystals, our DFT code and VASP agreed within 0.05 eV on a centre and 1 point on a share nine times in ten, but another choice of orbitals often changes a share by 10 to 60% of itself, and typically moves a centre by 0.1 eV, or by 0.3 for an early metal's d and 0.7 for a metal's p."}, "notes": ["Our DFT code projects the states on free atoms' orbitals, made orthogonal by Löwdin's method, and our own script averages over energy, so counts and shares are approximate.", "A shell's centre is the mean energy of the middle 80% of its filled states, over all its element's atoms, and its marks are the means around their 10% and 90% points. Its count includes its share of the bonds, so a formally empty shell has one too.", "Energies are from the valence-band top, and states are counted down to −12 eV, or −17 for Rb 4p and I 5p. A shell may have gaps between its marks, so its centre is a mean and needn't be a level. Weight in a distant band can pull a mark far out, and the centre too.", "The shares of the highest filled and the lowest empty state are means over any states that are degenerate with them. Those within 0.3 eV can differ, since a flatter band nearby can outweigh that state.", "These states are calculated without spin–orbit coupling, which would split I 5p and Rb 4p.", "The remaining notes are on the crystal's structure and ground state.", "The gap in r²SCAN+rVV10 is typically 20 to 30% too narrow, by our tests."], "caution": "Some of these results are doubtful; see the notes after them.", "values": {"filled_shells": {"Rb 4p": {"electrons_per_atom": 6.0, "centre_eV": -10.51, "lower_mark_eV": -10.7, "upper_mark_eV": -10.3}, "H 1s": {"electrons_per_atom": 1.6, "centre_eV": -0.09, "lower_mark_eV": -0.2, "upper_mark_eV": 0.0}, "I 5p": {"electrons_per_atom": 5.8, "centre_eV": -1.58, "lower_mark_eV": -2.0, "upper_mark_eV": -1.2}}, "shares_within_0.3_eV_of_the_valence_band_top_percent": {"H 1s": 79, "I 5p": 4, "the rest": 17}, "shares_within_0.3_eV_of_the_conduction_band_bottom_percent": {"H 1s": 3, "I 5p": 3, "the rest": 94}, "shares_of_the_highest_filled_state_percent": {"H 1s": 89, "I 5p": 1, "the rest": 9}, "shares_of_the_lowest_empty_state_percent": {"I 5p": 3, "H 1s": 3, "the rest": 94}}, "structure": {"cell": {"a": 8.697, "b": 10.043, "c": 8.595, "beta": 109.59}, "sites": [["Rb", "4g", 0.2175, 0.11, 0.0065], ["Rb", "4g", 0.2381, 0.3571, 0.4825], ["H", "2e", 0, 0.1126, 0.25], ["I", "2e", 0, 0.6258, 0.25], ["I", "2f", 0.5, 0.3746, 0.25], ["I", "2f", 0.5, 0.8778, 0.25]], "relaxed_in": "r²SCAN+rVV10", "starting_structure": "a calculated one from the Alexandria database"}, "ground_state": {"method": "r²SCAN+rVV10", "program": "our DFT code", "energy_above_hull_meV_per_atom": 43, "magnetic_order": "none"}, "notes_on_the_results": {"notes": ["The highest energy at which Rb 4p holds most of the states is −10.19 eV, and the next band begins 7.95 eV above that.", "The rest of the states lies in shells that aren't named, such as most elements' outer s, or in no orbital, as between the atoms. At the conduction-band bottom it is so large that the named shells are a poor description. Most metals' empty p shells aren't projected on, so their neighbours' counts and shares take in part of that weight."]}, "run_times": {"this_property": ["Our DFT code, r²SCAN+rVV10 single point with density of states (16 atoms, 3×3×3 k-mesh, 294-point k-mesh for the density of states): 36 s on 16 vCPUs (AMD EPYC)."]}}